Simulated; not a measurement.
{"formula": "FrLa3F10", "space_group": "Fm-3m", "property": "band gap", "method": {"name": "HSE06, without phonons or spin–orbit coupling, but for the values that name the coupling", "program": "dft"}, "notes": ["The change that spin–orbit coupling makes to the gap is from HSE06 made self-consistent with it.", "The remaining notes are on the crystal's structure and ground state.", "Nearly all the compounds of Fr from which the hull is built are copies of like elements' compounds, so a missing competing phase is likelier than usual."], "values": {"band_gap_eV": 8.91, "gap_type": "indirect, but nearly direct", "valence_top_at": "X", "conduction_bottom_at": "Γ", "least_direct_gap_eV": 8.94, "least_direct_gap_at": "Γ", "band_gap_with_spin_orbit_eV": 8.47, "least_direct_gap_with_spin_orbit_eV": 8.49}, "structure": {"cell": {"a": 12.439}, "sites": [["Fr", "8c", 0.25, 0.25, 0.25], ["La", "24e", 0.2602, 0, 0], ["F", "32f", 0.3912, 0.3912, 0.3912], ["F", "48h", 0, 0.1648, 0.1648]], "relaxed_in": "r²SCAN", "starting_structure": "a guess, made by putting other elements into another crystal's structure, with its cell estimated from like compounds, by learned potentials and a fit to DFT's volumes"}, "ground_state": {"method": "r²SCAN", "program": "dft", "energy_above_hull_meV_per_atom": 8, "band_gap_eV": 7.12, "band_gap_with_spin_orbit_eV": 6.91, "magnetic_order": "none"}, "notes_on_the_results": {"on_the_method": {"known_error": "In our tests on 19 halides to which it gave over 6 eV, HSE06 was 2 eV narrower than the measured gap on average."}}, "run_times": {"this_property": ["HSE06 single point with band energies, 2 runs (28 atoms, 2×2×2 k-mesh, bands at 1 k-point): 15 to 24 s each on 32 vCPUs (Intel Xeon).", "HSE06+SOC single point with band energies (28 atoms, 2×2×2 k-mesh, bands at 1 k-point): 10 min on 32 vCPUs (Intel Xeon).", "Together these used 5.8 vCPU-hours."]}}